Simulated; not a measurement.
{"formula": "Mg2SnS4", "space_group": "Pnma", "property": "band gap", "method": {"name": "HSE06, without phonons or spin–orbit coupling, but for the values that name the coupling", "program": "dft", "known_error": "In our tests on 150 semiconductors to which it gave 1 to 4 eV, HSE06 missed the measured gap by 0.3 eV on average, and was up to about 1 eV too narrow in ionic ones."}, "notes": ["The change that spin–orbit coupling makes to the gap is from HSE06 made self-consistent with it."], "values": {"band_gap_eV": 3.24, "gap_type": "direct", "valence_top_at": "Γ", "conduction_bottom_at": "Γ", "least_direct_gap_eV": 3.24, "band_gap_with_spin_orbit_eV": 3.22, "least_direct_gap_with_spin_orbit_eV": 3.22}, "measured": ["Measured: band gap 2.05 eV (orthorhombic, approximate)."], "structure": {"cell": {"a": 13.011, "b": 7.541, "c": 6.242}, "sites": [["Mg", "4a", 0, 0, 0], ["Mg", "4c", 0.2306, 0.25, 0.4987], ["Sn", "4c", 0.41, 0.25, 0.9247], ["S", "4c", 0.0752, 0.25, 0.7511], ["S", "4c", 0.4078, 0.25, 0.3036], ["S", "8d", 0.1683, 0.5041, 0.2428]], "relaxed_in": "r²SCAN", "starting_structure": "a calculated one from the Materials Project"}, "ground_state": {"method": "r²SCAN", "program": "dft", "energy_above_hull_meV_per_atom": 10, "band_gap_eV": 2.67, "band_gap_with_spin_orbit_eV": 2.66, "magnetic_order": "none"}, "run_times": {"this_property": ["HSE06 single point (28 atoms, 18 k-points): 17 s on 32 vCPUs (AMD EPYC).", "HSE06 single point with band energies (28 atoms, 8 k-points, bands at 1 k-point): 26 s on 16 vCPUs (AMD EPYC).", "HSE06+SOC single point with band energies (28 atoms, 8 k-points, bands at 1 k-point): 2.2 min on 32 vCPUs (AMD EPYC).", "Together these used 85 vCPU-minutes."]}}